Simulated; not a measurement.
{"formula": "As2O3", "space_group": "P2_1/c", "property": "phonon spectrum", "method": {"name": "harmonic phonons by finite displacements in r²SCAN+rVV10", "program": "The DFT code for the forces and phonopy 4.13 for the interpolation, with our own scripts for the force constants and sums", "known_error": "In our tests of r²SCAN on insulators without moments, the highest optical frequency at Γ, without any longitudinal shift, was typically 1.3% from the measured one (91 crystals) and the entropy at 298 K 1.2% (62), with nine in ten within about 6 and 4%, but one soft polar mode was 30% too low."}, "notes": ["The force constants are from frozen waves at 8 distinct wavevectors, on a superlattice that is at least 9 Å across. One further wave was calculated apart, and the interpolation doesn't use it.", "The LO–TO splitting is from Born charges and ε∞ found by perturbation theory with r²SCAN.", "The optical frequencies at Γ are without the shift of the longitudinal modes.", "The sums over the modes are given whether or not the crystal survives to each temperature, and leave out anharmonicity and thermal expansion.", "An instability between the calculated wavevectors could be missed, as could a weak one to a uniform strain.", "The Debye temperature is that of a Debye spectrum with the same mean frequency, and can lie far from the usual one, which rests on the sound waves.", "The dispersion's lines are in the reciprocal axes of the conventional cell, and run from Γ up to the wave that doubles the primitive cell. A point with * is interpolated, which is least sure for the lowest branches, and can make a real mode imaginary. At ζ = 0 the longitudinal modes have their shift for that direction. On a superlattice under 10 Å across, a low mode with * can be off by half or more, as one was in our test of HfVGe. Here the interpolation may well make the lowest modes too soft.", "Wavevectors q are in the reciprocal axes of the conventional cell.", "The remaining notes are on the crystal's structure and ground state.", "A real form can lie above another if it is made at high pressure or temperature. DFT can also misrank two forms, as r²SCAN puts rutile above anatase, and hcp Co above bcc.", "The gap in r²SCAN+rVV10 is typically 20 to 30% too narrow, by our tests."], "caution": "Some of these results are doubtful; see the notes after them.", "values": {"has_imaginary_modes": false, "highest_frequency_cm-1": 838, "optical_frequencies_at_gamma_cm-1": [24, 30, 39, 41, 57, 65, 69, 70, 73, 113, 123, 132, 133, 195, 199, 207, 210, 218, 220, 231, 234, 252, 255, 275, 275, 282, 283, 326, 328, 328, 332, 346, 350, 453, 453, 474, 476, 494, 505, 517, 526, 528, 563, 566, 583, 602, 617, 622, 623, 634, 634, 726, 740, 776, 796, 801, 828], "highest_longitudinal_frequency_at_gamma_cm-1": 838, "frequencies_at_zone_boundary_cm-1": {"q = (1/2, 0, 0)": [18, 26, 29, 45, 46, 46, 46, 53, 63, 83, 87, 88, 105, 108, 114, 121, 176, 182, 190, 196, 233, 235, 244, 249, 254, 260, 271, 276, 283, 291, 312, 317, 343, 344, 344, 348, 452, 455, 474, 476, 496, 499, 514, 528, 539, 573, 577, 589, 623, 624, 634, 636, 683, 694, 712, 718, 786, 801, 820, 821], "q = (0, 0, 1/2)": [20, 20, 30, 30, 32, 32, 47, 47, 66, 66, 71, 71, 116, 116, 133, 133, 196, 196, 210, 210, 219, 219, 232, 232, 254, 254, 275, 275, 282, 282, 327, 327, 331, 331, 347, 347, 453, 453, 475, 475, 505, 505, 521, 521, 558, 558, 582, 582, 614, 614, 623, 623, 634, 634, 732, 732, 786, 786, 833, 833], "q = (1/2, 0, 1/2)": [22, 22, 39, 39, 46, 46, 54, 54, 69, 69, 85, 85, 107, 107, 120, 120, 180, 180, 194, 194, 234, 234, 246, 246, 257, 257, 274, 274, 287, 287, 315, 315, 345, 345, 345, 345, 453, 453, 475, 475, 502, 502, 508, 508, 563, 563, 583, 583, 624, 624, 635, 635, 676, 676, 746, 746, 797, 797, 811, 811], "q = (1/2, 1/2, 1/2)": [26, 26, 58, 58, 72, 72, 78, 78, 82, 82, 88, 88, 123, 123, 132, 132, 199, 199, 200, 200, 232, 232, 232, 232, 260, 260, 261, 261, 288, 288, 293, 293, 352, 352, 356, 356, 476, 476, 477, 477, 507, 507, 512, 512, 525, 525, 543, 543, 607, 607, 615, 615, 756, 756, 762, 762, 787, 787, 803, 803], "q = (1/2, 1/2, 0)": [30, 30, 57, 57, 73, 73, 77, 77, 82, 82, 86, 86, 128, 128, 128, 128, 199, 199, 200, 200, 231, 231, 234, 234, 259, 259, 261, 261, 288, 288, 294, 294, 348, 348, 359, 359, 471, 471, 485, 485, 505, 505, 514, 514, 522, 522, 543, 543, 607, 607, 615, 615, 759, 759, 764, 764, 780, 780, 804, 804], "q = (0, 1/2, 0)": [47, 47, 68, 68, 79, 79, 84, 84, 87, 87, 104, 104, 114, 114, 123, 123, 187, 187, 193, 193, 232, 232, 234, 234, 255, 255, 258, 258, 296, 296, 304, 304, 346, 346, 357, 357, 471, 471, 483, 483, 503, 503, 511, 511, 528, 528, 552, 552, 602, 602, 610, 610, 753, 753, 777, 777, 782, 782, 800, 800], "q = (0, 1/2, 1/2)": [49, 49, 70, 70, 81, 81, 86, 86, 86, 86, 99, 99, 116, 116, 121, 121, 189, 189, 191, 191, 232, 232, 235, 235, 256, 256, 257, 257, 296, 296, 305, 305, 346, 346, 357, 357, 474, 474, 480, 480, 502, 502, 512, 512, 527, 527, 552, 552, 602, 602, 610, 610, 763, 763, 765, 765, 785, 785, 798, 798]}, "dispersion_cm-1": {"(ζ, 0, 0)": {"ζ = 0": [0, 0, 0, 24, 30, 39, 41, 59, 65, 69, 70, 73, 116, 123, 132, 133, 195, 199, 207, 211, 218, 220, 231, 234, 254, 255, 275, 277, 282, 283, 326, 328, 328, 332, 349, 350, 453, 453, 474, 475, 494, 517, 525, 527, 528, 563, 577, 583, 617, 622, 623, 634, 634, 714, 726, 740, 777, 795, 822, 828], "ζ = 1/4*": [15, 16, 27, 27, 42, 47, 50, 56, 57, 67, 74, 75, 113, 115, 130, 132, 183, 184, 198, 202, 228, 230, 239, 242, 254, 256, 275, 275, 282, 286, 320, 320, 336, 338, 348, 348, 452, 454, 475, 475, 495, 506, 518, 527, 536, 568, 577, 594, 622, 624, 628, 634, 636, 710, 725, 730, 781, 799, 821, 824], "ζ = 1/2": [18, 26, 29, 45, 46, 46, 46, 53, 63, 83, 87, 88, 105, 108, 114, 121, 176, 182, 190, 196, 233, 235, 244, 249, 254, 260, 271, 276, 283, 291, 312, 317, 343, 344, 344, 348, 452, 455, 474, 476, 496, 499, 514, 528, 539, 573, 577, 589, 623, 624, 634, 636, 683, 694, 712, 718, 786, 801, 820, 821]}, "(0, ζ, 0)": {"ζ = 0": [0, 0, 0, 24, 30, 39, 41, 57, 65, 69, 70, 73, 113, 123, 132, 134, 198, 199, 207, 210, 218, 222, 231, 234, 252, 255, 275, 275, 283, 287, 326, 328, 328, 341, 346, 350, 453, 455, 475, 488, 494, 505, 526, 528, 528, 563, 566, 583, 601, 617, 622, 627, 634, 726, 737, 776, 795, 796, 801, 828], "ζ = 1/4*": [23, 33, 43, 46, 62, 64, 70, 71, 79, 84, 86, 92, 105, 123, 130, 133, 178, 186, 203, 205, 216, 217, 239, 245, 252, 255, 268, 272, 284, 290, 315, 317, 334, 347, 352, 357, 456, 461, 488, 489, 493, 505, 512, 515, 541, 543, 554, 575, 598, 610, 615, 620, 687, 746, 760, 777, 786, 794, 798, 818], "ζ = 1/2": [47, 47, 68, 68, 79, 79, 84, 84, 87, 87, 104, 104, 114, 114, 123, 123, 187, 187, 193, 193, 232, 232, 234, 234, 255, 255, 258, 258, 296, 296, 304, 304, 346, 346, 357, 357, 471, 471, 483, 483, 503, 503, 511, 511, 528, 528, 552, 552, 602, 602, 610, 610, 753, 753, 777, 777, 782, 782, 800, 800]}, "(0, 0, ζ)": {"ζ = 0": [0, 0, 0, 24, 30, 39, 41, 62, 65, 69, 70, 73, 113, 123, 132, 133, 195, 199, 207, 210, 218, 220, 231, 234, 252, 255, 275, 275, 282, 283, 326, 328, 330, 332, 346, 350, 453, 453, 474, 475, 494, 515, 517, 528, 550, 563, 582, 583, 611, 617, 622, 623, 634, 634, 726, 740, 776, 795, 828, 838], "ζ = 1/4*": [13, 15, 23, 25, 30, 37, 38, 59, 63, 70, 70, 71, 113, 121, 132, 133, 195, 198, 208, 210, 218, 220, 231, 233, 253, 255, 275, 275, 282, 283, 326, 328, 330, 332, 346, 349, 453, 453, 474, 475, 498, 512, 518, 525, 553, 562, 582, 583, 611, 616, 622, 623, 634, 634, 727, 738, 779, 793, 830, 836], "ζ = 1/2": [20, 20, 30, 30, 32, 32, 47, 47, 66, 66, 71, 71, 116, 116, 133, 133, 196, 196, 210, 210, 219, 219, 232, 232, 254, 254, 275, 275, 282, 282, 327, 327, 331, 331, 347, 347, 453, 453, 475, 475, 505, 505, 521, 521, 558, 558, 582, 582, 614, 614, 623, 623, 634, 634, 732, 732, 786, 786, 833, 833]}}, "density_of_states": {"bin_width_cm-1": 50, "percent_of_modes": [6, 14, 7, 5, 8, 11, 7, 3, 0, 8, 8, 4, 7, 1, 3, 6, 3]}, "mean_frequency_cm-1": 355, "mean_frequency_by_element_cm-1": {"As": 229, "O": 438}, "debye_temperature_of_the_mean_frequency_K": 681, "widest_gap_cm-1": 92, "branch_groups": [{"branches": 16, "range_cm-1": [0, 135], "kinetic_energy_percent": {"As": 64, "O": 36}}, {"branches": 20, "range_cm-1": [175, 360], "kinetic_energy_percent": {"O": 51, "As": 49}}, {"branches": 24, "range_cm-1": [452, 838], "kinetic_energy_percent": {"O": 83, "As": 17}}], "zero_point_energy_meV_per_atom": 66.0, "vibrational_free_energy_meV_per_atom": {"50 K": 65, "100 K": 62, "200 K": 49, "298 K": 28, "600 K": -70, "1000 K": -256}, "vibrational_entropy_J_per_K_mol_atoms": {"50 K": 3.6, "100 K": 8.3, "200 K": 16.7, "298 K": 23.5, "600 K": 38.3, "1000 K": 50.4}, "isochoric_heat_capacity_J_per_K_mol_atoms": {"50 K": 4.9, "100 K": 9.1, "200 K": 15.2, "298 K": 18.9, "600 K": 23.0, "1000 K": 24.2}, "isochoric_specific_heat_at_298_K_J_per_g_K": 0.477, "mean_on_site_force_constant_N_per_m": {"As": 377, "O": 234}, "rms_displacement_along_one_axis_at_298_K_Å": null, "rms_displacement_along_one_axis_at_0_K_Å": null, "rms_displacement_by_axis_at_298_K_Å": null}, "measured": ["Measured on As2O3 (phase not stated): Debye temperature 140 K (calorimetric).", "Measured on As2O3 (phase not stated): Debye temperature 140 K (measured at about half the Debye temperature).", "Measured: heat capacity 22.86 cal/(mol K) (monoclinic, stable, 298 K).", "Measured: heat capacity 96.98 J/(mol K), or 19.4 J/(K·mol of atoms) (claudetite, 298.15 K).", "Measured: heat capacity 19.13 J/(K·mol of atoms) (monoclinic, stable, 298 K).", "Measured: highest zone-centre phonon 814 cm⁻¹ (Raman).", "Measured: standard entropy 117 J/(mol K), or 23.4 J/(K·mol of atoms) (claudetite, 298.15 K).", "Measured: standard entropy 117 J/(mol K) (claudetite, 298.15 K).", "Measured: standard entropy 113.3 J/(mol K) (298.15 K, evaluated compilation)."], "structure": {"cell": {"a": 8.027, "b": 4.553, "c": 10.67, "beta": 124.91}, "sites": [["As", "4e", 0.0542, 0.2282, 0.3755], ["As", "4e", 0.4208, 0.673, 0.3057], ["O", "4e", 0.0958, 0.611, 0.8145], ["O", "4e", 0.1675, 0.6377, 0.1314], ["O", "4e", 0.4606, 0.0525, 0.2865]], "relaxed_in": "r²SCAN+rVV10", "starting_structure": "a measured one from the Crystallography Open Database"}, "ground_state": {"method": "r²SCAN+rVV10", "program": "dft", "energy_above_hull_meV_per_atom": 7, "magnetic_order": "none"}, "notes_on_the_results": {"notes": ["No mode is imaginary at the wavevectors that were calculated. Between them the interpolation dips to 18i cm⁻¹ in a few modes, which is probably its own error. Calculated directly at q = (1/2, 1/4, 0), where it gave 14i, the lowest mode is 23 cm⁻¹. At its other dips, calculated directly, the lowest mode is 30 cm⁻¹ at q = (1/4, 1/4, −1/4).", "The zone's boundary is listed only where a wave doubles the cell. The softest mode there has 57% of its kinetic energy on As and 43% on O. O moves furthest.", "The displacements are unsettled and may be far off, and the sums at 50 to 200 K are less sure than the rest, since they rest on the longest waves, which the interpolation makes too soft.", "The remaining notes are on the crystal's structure and ground state.", "The crystal lies 7 meV per atom above another structure of this formula, a measured one (COD 9009693) in space group P2_1/c too but with its atoms arranged differently."]}, "run_times": {"this_property": ["r²SCAN+rVV10 single point, 184 runs: from 7 s (20 atoms, 64 k-points) to 57 s (80 atoms, 12 k-points) on 16 vCPUs, summing to 85 min.", "r²SCAN+rVV10 single point, 2 runs (20 atoms): 12 s (48 k-points) and 30 s (32 k-points) on 4 vCPUs (AMD EPYC).", "r²SCAN DFPT permittivity and Born charges with their ground state (20 atoms, 32 k-points, further k-points of its own for the field's response): 3 s on one H100 GPU.", "phonopy, phonon spectrum and thermal properties from given force constants (20 atoms): 6 s on 4 vCPUs (AMD EPYC).", "phonopy, phonon density of states from given force constants (20 atoms): 3 s on 4 vCPUs (AMD EPYC).", "phonopy, phonon dispersion from given force constants (20 atoms): 2 s on 4 vCPUs (AMD EPYC).", "Together these used 23 vCPU-hours and 3 s of an H100."]}}